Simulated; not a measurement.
{"formula": "MgGeSb2", "space_group": "I-42d", "property": "surface energy and band edges", "of": {"face": "(1 0 1)", "terminations": ["half a plane of Sb, with Mg at 0.71 Å beneath it as cut", "half a plane of Sb, with Mg at 0.71 Å beneath it as cut"]}, "method": {"name": "r²SCAN+rVV10 on a slab, with HSE06 for the band edges that are marked so", "program": "dft", "known_error": "In our tests on ten faces, ionisation energies were on average 0.4 eV off in HSE06 and 0.8 in r²SCAN, and up to 1.1 and 1.7 too low (MgO), and seven faces' affinities 0.3 and 0.4 eV off on average, and up to 0.9 and 1.2; the surface energy is untested."}, "notes": ["The band edges are the crystal's own, and leave out the face's states in the gap, which either side may hold.", "The cut leaves half of one plane on each side, and a face that ends in a whole plane can have very different values.", "The cut breaks 6.8 Mg–Sb (2.81 Å) and 2.3 Ge–Sb (2.64 Å) bonds per nm², for the two new faces together.", "The slab's two sides end in the same planes, but their atoms may lie differently, so its energy and stress are their means, and any pair of numbers has one for each.", "The slab is bare and stoichiometric. A learned potential (PET-OMat) chose its cut and starting positions, from which r²SCAN+rVV10 relaxed it, with its middle held. A reconstruction may have been missed.", "The remaining notes are on the crystal's structure and ground state.", "Without spin–orbit coupling, a narrow gap in r²SCAN+rVV10 of a compound of Sb, Te, Hg or Tl can be too wide as well as too narrow.", "With spin–orbit coupling a gap in r²SCAN+rVV10 is usually too narrow, so it needn't be nearer the real one than the gap without."], "caution": "Some of these results are doubtful; see the notes after them.", "structure": {"cell": {"a": 6.41, "c": 12.089}, "sites": [["Mg", "4a", 0, 0, 0], ["Ge", "4b", 0, 0, 0.5], ["Sb", "8d", 0.2717, 0.25, 0.125]], "relaxed_in": "r²SCAN+rVV10", "starting_structure": "a calculated one from the Alexandria database", "slab": {"atoms": 64, "thickness_A": 22.7, "surface_cell": {"a": 7.56, "b": 11.8, "gamma": 100.3}}}, "values": {"mean_surface_energy_J_per_m2": 0.63, "ionisation_energy_eV": [4.42, 4.5], "electron_affinity_eV": [3.68, 3.76], "ionisation_energy_hse06_eV": [4.53, 4.62], "electron_affinity_hse06_eV": [3.54, 3.62], "empty_surface_states_below_conduction_bottom_eV": 0.5, "mean_tensile_surface_stress_averaged_over_directions_N_per_m": 1.8, "outer_atoms_move_out_from_slab_middle_A": [{"Sb": -0.32}, {"Sb": -0.3}]}, "ground_state": {"method": "r²SCAN+rVV10", "program": "dft", "energy_above_hull_meV_per_atom": 94, "magnetic_order": "none"}, "notes_on_the_results": {"notes": ["Relaxing forms new Mg–Ge bonds of 2.82 Å.", "It moves Mg atoms by up to 1.6 Å, so the values are of a face that has rearranged, and may no longer end as it was cut.", "The values leave out spin–orbit coupling, which takes the crystal's gap from 0.75 to 0.59 eV, and can move both band edges.", "Another cut of this face gives 0.73 J/m², as the mean of its two sides.", "Another cut of this face, which the learned potential puts about as low or lower, wasn't calculated to the end or failed a check."]}, "run_times": {"this_property": ["The learned potential PET-OMat, first guess at the structure, which DFT may not use (8 atoms): 10 s on 4 vCPUs (AMD EPYC).", "The learned potential PET-OMat, screening and relaxations of candidate slabs, 4 runs (at most 128 atoms): from 61 s (1 face) to 8.1 min (13 faces) on 16 vCPUs (AMD EPYC), summing to 12 min.", "r²SCAN+rVV10 single point, 29 runs: from 9 s (24 atoms, 9 k-points, cell with vacuum) to 3.4 min (64 atoms, 40 k-points, cell with vacuum) on 16 vCPUs (AMD EPYC), summing to 28 min.", "r²SCAN+rVV10 single point, 4 runs: from 16 s (8 atoms, 128 k-points) to 33 s (16 atoms, 90 k-points) on 4 vCPUs (AMD EPYC), summing to 91 s.", "r²SCAN+rVV10 relaxation in a fixed cell, 11 runs (cell with vacuum): from 23 s (24 atoms, 9 k-points, 6 steps) to 2.6 min (24 atoms, 30 k-points, 13 steps) on 16 vCPUs (AMD EPYC), summing to 16 min.", "r²SCAN+rVV10 single point with band energies, 4 runs (cell with vacuum): from 66 s (40 atoms, 16 k-points, bands at 20 k-points) to 3.0 min (64 atoms, 12 k-points, bands at 17 k-points) on 16 vCPUs (AMD EPYC), summing to 8.6 min.", "r²SCAN+rVV10 single point with band energies (8 atoms, 75 k-points, bands at 1 k-point): 7 s on 4 vCPUs (AMD EPYC).", "HSE06 single point with band energies (8 atoms, 75 k-points, bands at 3 k-points): 30 s on 16 vCPUs (AMD EPYC).", "HSE06 single point, 4 runs (cell with vacuum): from 87 s (24 atoms, 9 k-points) to 6.0 min (48 atoms, 6 k-points) on 16 vCPUs (AMD EPYC), summing to 14 min.", "Together these used 21 vCPU-hours.", "These runs were for 7 cuts of its faces together."]}}